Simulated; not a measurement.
{"formula": "GaAl3P4", "space_group": "P-43m", "property": "phonon-limited carrier mobility", "of": {"carriers": "holes"}, "method": {"name": "Iterated Boltzmann equation with all phonons and electron–phonon matrix elements in PBEsol at the structure given, dipoles and quadrupoles included, on bands that our own script fitted to HSE06's, with spin–orbit coupling in the bands but not in the permittivities", "program": "ABINIT 10.8.3, and our DFT code for HSE06's bands", "known_error": "It leaves out defects, dopants and two-phonon scattering, and in our tests on ten mobilities it gave 0.7 to 3.2 times the measured value, and typically 1.7 times."}, "notes": ["The mobility is the ordered model's. Order can split the bands' edges, and scattering by disorder is left out, so the disordered alloy's may be several times lower.", "The remaining notes are on the crystal's structure and ground state.", "The gap in r²SCAN is typically 20 to 30% too narrow, by our tests."], "structure": {"cell": {"a": 5.474}, "sites": [["Ga", "1a", 0, 0, 0], ["Al", "3c", 0, 0.5, 0.5], ["P", "4e", 0.2502, 0.2502, 0.2502]], "relaxed_in": "r²SCAN", "starting_structure": "an ordered model of a disordered alloy, made by putting other elements into a structure from the Materials Project or the Crystallography Open Database and relaxing it with the learned potential PET-OMat"}, "values": {"drift_mobility_300K_cm2_per_V_s": 120, "weighted_mobility_300K_cm2_per_V_s": 200, "diffusion_coefficient_300K_cm2_per_s": 3.1, "momentum_relaxation_time_300K_fs": 45, "acoustic_branches_share_of_resistance_to_nearest_5_percent": 30, "conductivity_mass_300K_in_electron_masses": 0.64, "density_of_states_mass_of_all_valleys_300K_in_electron_masses": 1.4, "effective_density_of_states_300K_1e19_per_cm3": 4.1, "modelled_seebeck_coefficient_at_1e18_per_cm3_300K_microvolt_per_K": 500, "modelled_highest_power_factor_300K_microwatt_per_cm_K2": 26, "electronic_permittivity": 7.8, "static_permittivity": 10.0, "highest_phonon_energy_meV": 60}, "ground_state": {"method": "r²SCAN", "program": "our DFT code", "energy_above_hull_meV_per_atom": 3, "magnetic_order": "none"}, "notes_on_the_results": {"notes": ["The holes lie in one valley at Γ. The band nearest the gap holds 89% of the holes, and the next bands hold the rest.", "The permittivities are PBEsol's, with its gap widened by 0.81 eV, as much as HSE06 widens it between PBEsol's edges. 1/ε∞ − 1/ε₀, together with the polar phonons' energy, sets how strongly those of long wavelength scatter. At shorter wavelengths the scattering keeps more of PBEsol's own screening.", "The Seebeck coefficient and the power factor are from a model with these carriers alone, in which the conductivity is a power of the energy, fitted to the Boltzmann equation's solution. The power factor is the highest within the doping that the model covers, at about 5 × 10¹⁹ per cm³. The model leaves out scattering by dopants, screening by their carriers, and phonon drag. In our tests on 19 samples of seven crystals, within the doping that it covers, the model gave 0.3 to 1.4 times the measured Seebeck coefficients, and typically 0.8 times. It gave 1.2 to 6 times four measured power factors. With a third as many wavevectors the power factor is 11% higher.", "With PBEsol's own bands (conductivity mass 0.66 mₑ) and electronic permittivity (8.9), the mobility would be about the same. With a third as many wavevectors for the carriers, the mobility is 5% higher.", "A first run, on a mesh of 34×34×34 wavevectors for the carriers, gave 130 cm²/(V s). Since its power factor was 27 μW/(cm K²), against 35 with a third as many, a second run was made on 46×46×46, and the other numbers here are from that."]}, "run_times": {"this_property": ["ABINIT, PBEsol search for band valleys with its ground state (8 atoms, bands with spin–orbit coupling): 13 min on 32 vCPUs (AMD EPYC).", "ABINIT, PBEsol DFPT electron–phonon coupling with its ground state and iterative Boltzmann mobilities, 2 runs (8 atoms, 3×3×3 q-mesh, bands with spin–orbit coupling): 1.8 h (k-meshes up to 34×34×34 near the band edge) and 5.6 h (k-meshes up to 46×46×46 near the band edge) on 60 vCPUs (AMD EPYC)."]}}